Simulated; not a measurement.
{"formula": "Cu3Ag4", "space_group": "I4mm", "property": "optical response and colour of a metal", "method": {"name": "r²SCAN", "program": "dft", "known_error": "In our tests on 21 metals, its reflectance near 633 nm missed the measured one by 4 percentage points in the median, but by 19 to 28 in copper, TiN and AuAl₂, and in an earlier test by 38 in VN."}, "notes": ["The spectrum is that of independent particles, without local fields or spin–orbit coupling. The free electrons' damping isn't calculated, but taken as 0.1 eV. The transitions between bands are smeared by 0.1 eV, and their lifetimes, which would smooth peaks and dips, are left out.", "A reflectance is a flat surface's at normal incidence, and the colour is that of its mirror reflection in daylight. They and ε are means over polarisations. The film is free-standing and has that mean ε, and the sunlight is AM1.5G. The sphere is far smaller than the wavelength, and a value for a range is a mean over photon energy.", "r²SCAN puts the filled d bands of Cu and Ag too high, so any transitions from them begin too low, in a true metal by some tenths of an eV.", "The lowest plasmon is taken as the first energy at which ε₁ rises through zero with an ε₂ under 2, or under 5 if that zero is sharp."], "caution": "The crystal's structure or ground state is in some doubt; see the notes after the results.", "values": {"unscreened_plasma_energy_of_free_electrons_eV": 8.52, "least_unscreened_plasma_energy_over_polarisations_eV": 8.08, "polarisation_of_plasmon_and_onset": "none, as they are those of the mean ε", "lowest_plasmon_eV": null, "interband_onset_eV": null, "reflectance_percent": {"450 nm": 60, "550 nm": 75, "633 nm": 89, "650 nm": 91}, "permittivity_at_633_nm": {"ε1": -13, "ε2": 3.3}, "interband_ε2": {"0.5 eV": 36, "0.75 eV": 12, "1 eV": 4.1, "1.25 eV": 1.9, "1.5 eV": 1.1, "2 eV": 2.6, "3 eV": 4.8, "5 eV": 4.2}, "plasmonic_quality_−ε1/ε2_at_633_nm": 4.1, "colour_CIELAB": {"L*": 90, "a*": 4, "b*": 13, "C*": 14}, "sunlight_absorbed_by_an_opaque_piece_percent": 15, "daylight_through_a_10_nm_film_percent": 51, "width_of_hyperbolic_range_eV": 0.0, "absorption_of_a_small_sphere_in_water_um2_per_um3": {"400 to 700 nm": 34, "700 to 1350 nm": 0.62}, "mean_interband_ε2_from_800_to_2500_nm": 8.0}, "structure": {"cell": {"a": 2.84, "c": 25.681}, "sites": [["Cu", "2a", 0, 0, 0], ["Cu", "2a", 0, 0, 0.1399], ["Cu", "2a", 0, 0, 0.4446], ["Ag", "2a", 0, 0, 0.2921], ["Ag", "2a", 0, 0, 0.5701], ["Ag", "2a", 0, 0, 0.7095], ["Ag", "2a", 0, 0, 0.8745]], "relaxed_in": "r²SCAN", "starting_structure": "a calculated one from the Open Quantum Materials Database"}, "ground_state": {"method": "r²SCAN", "program": "dft", "energy_above_hull_meV_per_atom": 82, "magnetic_order": "none"}, "notes_on_the_results": {"notes": ["The free electrons' plasma energy is 8.52 eV (8.7 across c and 8.1 along c). The mean ε₁ first rises through zero at 7.53 eV, but with an ε₂ of 2.2 that is too damped to count as a plasmon. With such a loss a zero counts only if its width is under a fifth of its energy, and this one's width is 6.62 eV. The mean ε has no plasmon up to 23 eV.", "Up to 8 eV, the mean ε₂ of the transitions between bands has local peaks of 4.9 at 2.8 eV and 5.8 at 4.3 eV. It is already over 1 at 0.3 eV, the lowest energy that is looked at, so no onset is given.", "Between 0.5 and 5 eV, a small sphere of it in water absorbs with its most prominent peak at 3.52 eV, where its cross-section for each volume is 82 μm² per μm³ and ε is −2.8 + 4.4i for the polarisation that absorbs most. By 5 eV that cross-section has risen further, to 99. The sphere's plasmon needs ε₁ near −3.5 and a small ε₂.", "From 3.97 eV to 4.05 eV, ε₁ is negative for one polarisation and positive for another. But to count as hyperbolic it has to be larger in size than ε₂ in both, and no such range is 0.05 eV wide. Within that stretch it comes nearest at 4.00 eV, where ε is 0.04 + 5.1i across c and −0.48 + 5.2i along c.", "The remaining notes are on the crystal's structure and ground state.", "Another structure of this formula, one from OQMD in space group I4/mmm, lies 28 meV per atom below the crystal."]}, "run_times": {"this_property": ["r²SCAN single point with independent-particle optics (7 atoms, 675 k-points, 102 bands, k·p interpolation between the k-points): 2.3 min on 4 vCPUs (Intel Xeon)."]}}